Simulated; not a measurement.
{"formula": "RbKTeO4", "space_group": "Ama2", "property": "band gap", "method": {"name": "HSE06, without phonons or spin–orbit coupling, but for the values that name the coupling", "program": "dft", "known_error": "In our tests on crystals other than halides to which it gave 4 to 6 eV, HSE06 missed 14 measured band gaps by 0.4 eV on average, nearly always too narrow, and 28 edges of absorption by as much, either way."}, "notes": ["The change that spin–orbit coupling makes to the gap is from HSE06 made self-consistent with it.", "Coordinates of k are in the reciprocal axes of the conventional cell."], "structure": {"cell": {"a": 8.366, "b": 10.69, "c": 6.532}, "sites": [["Rb", "4b", 0.25, 0.1916, 0], ["K", "4a", 0, 0, 0.4931], ["Te", "4b", 0.25, 0.3453, 0.4861], ["O", "4b", 0.25, 0.4375, 0.722], ["O", "4b", 0.25, 0.4531, 0.2685], ["O", "8c", 0.0748, 0.2455, 0.4715]], "relaxed_in": "r²SCAN", "starting_structure": "a calculated one, made by putting other elements into a structure from the Materials Project or the Crystallography Open Database and relaxing it with the learned potential PET-OMat"}, "values": {"band_gap_eV": 4.7, "gap_type": "indirect, but nearly direct", "valence_top_at": "zone-boundary point k = (0, 1, 0)", "conduction_bottom_at": "Γ", "least_direct_gap_eV": 4.71, "least_direct_gap_at": "Γ", "band_gap_with_spin_orbit_eV": 4.7, "least_direct_gap_with_spin_orbit_eV": 4.72}, "ground_state": {"method": "r²SCAN", "program": "dft", "energy_above_hull_meV_per_atom": 29, "band_gap_eV": 3.49, "band_gap_with_spin_orbit_eV": 3.49, "magnetic_order": "none"}, "run_times": {"this_property": ["HSE06 single point with band energies, 2 runs (14 atoms): 13 s (18 k-points, bands at 1 k-point) and 60 s (3×3×3 k-mesh, bands at 5 k-points) on 16 vCPUs.", "HSE06+SOC single point with band energies (14 atoms, 18 k-points, bands at 1 k-point): 82 s on 16 vCPUs (AMD EPYC).", "Together these used 41 vCPU-minutes."]}}